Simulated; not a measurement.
{"formula": "Ca3Ce2HfP6", "space_group": "C2/m", "property": "spin–orbit splittings at the band edges", "method": {"name": "r²SCAN with spin–orbit coupling", "program": "dft", "known_error": "In our tests on 11 semiconductors with no atom heavier than tellurium, r²SCAN's split-off energies were typically 5% under the measured ones (in Carrier and Wei, arXiv:cond-mat/0403409), while its gaps are usually too narrow, and its spin splittings have had only one test against measurement (Sakano et al., arXiv:1205.3005)."}, "notes": ["The bands, and so the gap, were made self-consistent with spin–orbit coupling, with no atom moved.", "The crystal has an inversion, which with time reversal keeps every level twofold, so no band's spins are split.", "Coordinates of k are in the reciprocal axes of the conventional cell.", "The remaining notes are on the crystal's structure and ground state.", "r²SCAN leaves the 4f electron of trivalent Ce at the Fermi level, which can make an insulator a metal. A partly filled 4f shell has several states in r²SCAN, and a calculation can end in one that is up to 0.1 eV per atom above the lowest."], "caution": "The crystal's structure or ground state is in some doubt; see the notes after the results.", "structure": {"cell": {"a": 6.993, "b": 12.117, "c": 7.034, "beta": 109.43}, "sites": [["Ca", "2a", 0, 0, 0], ["Ca", "4g", 0, 0.3314, 0], ["Ce", "4h", 0, 0.1664, 0.5], ["Hf", "2d", 0, 0.5, 0.5], ["P", "4i", 0.2577, 0, 0.7278], ["P", "8j", 0.2354, 0.3405, 0.7282]], "relaxed_in": "r²SCAN", "starting_structure": "a calculated one from the Alexandria database"}, "values": {"r²SCAN_gap_without_the_coupling_eV": 0.65, "r²SCAN_gap_with_the_coupling_eV": 0.63, "valence_top_at": "Γ", "conduction_bottom_at": "zone-boundary point k = (0, 1, 0)", "valence_spin_splitting_meV": 0, "valence_spin_splitting_coefficient_α_eV_Å": 0, "conduction_spin_splitting_meV": 0, "conduction_spin_splitting_coefficient_α_eV_Å": 0}, "ground_state": {"method": "r²SCAN", "program": "dft", "energy_above_hull_meV_per_atom": 13, "magnetic_order": "none"}, "notes_on_the_results": {"notes": ["Without the coupling, the valence edge at Γ has three levels within 141 meV. With it, the second pair of levels there lies 26 meV lower than the first, and the third 153 meV lower. The closest fit to one threefold level has a split-off energy of 40 meV. That doesn't count as a value, since unrelated levels can fit so small an energy by chance.", "Without the coupling, the conduction edge isn't a threefold level that lies clear of the other bands, so it gets no split-off energy.", "The remaining notes are on the crystal's structure and ground state.", "At its size, the gap in r²SCAN is typically 20 to 40% too narrow, by our tests, and can be under half the real one.", "Its Ce comes out tetravalent, with no moment, which is doubtful in a compound without N, O, F or Cl: in our tests Ce was trivalent in all 30 such compounds that had a gap and a measured structure, though most of their formulas ask for that. So the real crystal, if it exists, may have moments on Ce, and then a narrower gap or none, whatever the method's usual error."]}, "run_times": {"this_property": ["r²SCAN+SOC single point with band energies (12 atoms, 4×4×4 k-mesh, with a search for the band edges over many further k-points): 29 s on 16 vCPUs (Intel Xeon)."]}}